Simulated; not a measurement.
{"formula": "Ag2Ga2Se3S", "space_group": "C2", "property": "infrared spectrum", "method": {"name": "r²SCAN, from the harmonic vibrations at Γ and the Born charges", "program": "dft", "known_error": "In our tests of r²SCAN on 200 measured infrared and Raman lines of 41 crystals, half of the frequencies were within 1.6% and nine in ten within 7%, soft ones worst, but no intensity was compared with a measurement."}, "notes": ["By symmetry, the optical modes are 10A + 11B, seen in both Raman and infrared spectra.", "The lines are at their harmonic, transverse frequencies. Stability away from Γ wasn't calculated. Only some are described one by one, mostly the strongest. Intensities are areas, averaged over directions and for a mole of the formula as it's written. A relative one has the largest as 100. Brackets give the direction of the field that is absorbed. Only the main shares of the kinetic energy are given. A line with no motion named may still stretch bonds.", "The remaining notes are on the crystal's structure and ground state.", "r²SCAN puts Cu's and Ag's filled d levels too high, so such a compound's gap is typically 0.6 to 1.1 eV too narrow, and can close."], "values": {"infrared_active_lines": 21, "strongest_line_cm-1": 338, "its_intensity_km_per_mol": 408, "total_intensity_km_per_mol": 1605, "highest_polar_longitudinal_frequency_cm-1": 362, "lines": [{"frequency_cm-1": 25, "symmetry": "A (∥ b)", "relative_intensity": 0, "raman_active": true, "kinetic_energy": "Ag 75%, Se 18%"}, {"frequency_cm-1": 146, "symmetry": "B (⊥ b)", "relative_intensity": 24, "raman_active": true, "kinetic_energy": "Se 72%, Ag 19%"}, {"frequency_cm-1": 211, "symmetry": "B (⊥ b)", "relative_intensity": 24, "raman_active": true, "kinetic_energy": "Se 50%, S 36%"}, {"frequency_cm-1": 219, "symmetry": "B (⊥ b)", "relative_intensity": 31, "raman_active": true, "kinetic_energy": "S 45%, Se 39%"}, {"frequency_cm-1": 239, "symmetry": "A (∥ b)", "relative_intensity": 22, "raman_active": true, "kinetic_energy": "Ga 63%, Se 37%", "motion": "stretches Ga–Se"}, {"frequency_cm-1": 242, "symmetry": "B (⊥ b)", "relative_intensity": 61, "raman_active": true, "kinetic_energy": "Ga 48%, Se 44%", "motion": "stretches Ga–Se"}, {"frequency_cm-1": 243, "symmetry": "A (∥ b)", "relative_intensity": 52, "raman_active": true, "kinetic_energy": "Se 54%, Ga 46%", "motion": "stretches Ga–Se"}, {"frequency_cm-1": 245, "symmetry": "B (⊥ b)", "relative_intensity": 20, "raman_active": true, "kinetic_energy": "Ga 55%, Se 44%", "motion": "stretches Ga–Se"}, {"frequency_cm-1": 309, "symmetry": "A (∥ b)", "relative_intensity": 33, "raman_active": true, "kinetic_energy": "S 76%, Ga 21%", "motion": "stretches Ga–S"}, {"frequency_cm-1": 338, "symmetry": "B (⊥ b)", "relative_intensity": 100, "raman_active": true, "kinetic_energy": "S 84%, Ga 15%", "motion": "stretches Ga–S"}], "all_absorbing_lines_cm-1": [25, 34, 54, 57, 83, 85, 125, 134, 146, 151, 157, 162, 197, 211, 219, 239, 242, 243, 245, 309, 338], "their_relative_intensities": [0, 0, 0, 0, 2, 0, 6, 5, 24, 4, 3, 3, 1, 24, 31, 22, 61, 52, 20, 33, 100]}, "structure": {"cell": {"a": 12.29, "b": 6.012, "c": 5.885, "beta": 118.44}, "sites": [["Ag", "4c", 0.1138, 0, 0.827], ["Ga", "4c", 0.1246, 0.4961, 0.3762], ["Se", "2a", 0, 0.7206, 0], ["Se", "4c", 0.2428, 0.2357, 0.2697], ["S", "2b", 0, 0.3004, 0.5]], "relaxed_in": "r²SCAN", "starting_structure": "a calculated one from the Materials Project"}, "ground_state": {"method": "r²SCAN", "program": "dft", "energy_above_hull_meV_per_atom": 2, "magnetic_order": "none"}, "notes_on_the_results": {"notes": ["The Born charges, as means over directions and each element's atoms, are 1.15 for Ag, 2.73 for Ga, −1.87 for Se and −2.15 for S."]}, "run_times": {"this_property": ["r²SCAN DFPT Γ-point phonons, permittivity and Born charges with their ground state (8 atoms, 135 k-points, 864-point k-mesh for the field's response in a reduced basis): 16 min on 16 vCPUs (AMD EPYC)."]}}